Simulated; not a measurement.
{"formula": "ScPSe3", "space_group": "R-3", "property": "Bader charges", "method": {"name": "r²SCAN+rVV10, with Bader's analysis of the density", "program": "our DFT code", "known_error": "In our tests on over 100 crystals, our DFT code's and VASP's mean charges of an element differed by 0.01 e in the median, and by about 0.3 e at most, in perchlorates, where our DFT code's match a calculation with all the electrons."}, "notes": ["A Bader charge is not an oxidation state: in a salt it's usually smaller, and in an alloy it also counts how the atoms share the space.", "Our own script averages the atoms' charges, and gives any maximum of the density on a bond between two like atoms of a non-metal or metalloid to those atoms.", "Electrons between the atoms, as in an electride, count as an atom's unless the density has a maximum there."], "values": {"mean_charges_e": {"Sc": 1.7, "P": 0.33, "Se": -0.68}, "mean_basin_volumes_Å3": {"Sc": 11.0, "P": 16.4, "Se": 30.5}}, "structure": {"cell": {"a": 6.507, "c": 19.46}, "sites": [["Sc", "6c", 0, 0, 0.1669], ["P", "6c", 0, 0, 0.442], ["Se", "18f", 0.001, 0.3429, 0.5855]], "relaxed_in": "r²SCAN+rVV10", "starting_structure": "a calculated one from the Open Quantum Materials Database"}, "ground_state": {"method": "r²SCAN+rVV10", "program": "our DFT code", "energy_above_hull_meV_per_atom": 105, "magnetic_order": "none"}, "run_times": {"this_property": ["Our DFT code, r²SCAN+rVV10 single point with Bader charges (10 atoms, 432 k-points): 16 s on 16 vCPUs (AMD EPYC)."]}}